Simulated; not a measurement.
{"formula": "C8H18N4O5", "space_group": "C2", "property": "spin–orbit splittings at the band edges", "method": {"name": "r²SCAN with spin–orbit coupling", "program": "dft", "known_error": "In our tests on 11 semiconductors with no atom heavier than tellurium, r²SCAN's split-off energies were typically 5% under the measured ones (in Carrier and Wei, arXiv:cond-mat/0403409), while its gaps are usually too narrow, and its spin splittings have had only one test against measurement (Sakano et al., arXiv:1205.3005)."}, "notes": ["The bands, and so the gap, were made self-consistent with spin–orbit coupling, with no atom moved.", "Coordinates of k are in the reciprocal axes of the conventional cell.", "The remaining notes are on the crystal's structure and ground state.", "In a crystal of molecules, the gap in r²SCAN+rVV10 was typically 35 to 45% narrower than by G₀W₀ in our tests."], "values": {"r²SCAN_gap_without_the_coupling_eV": 4.1, "r²SCAN_gap_with_the_coupling_eV": 4.1, "valence_top_at": "zone-boundary point k = (0.5, 0.5, −0.5)", "conduction_bottom_at": "zone-boundary point k = (0, 0, 0.5)", "valence_spin_splitting_meV": 0, "valence_spin_splitting_coefficient_α_eV_Å": "under 0.05", "conduction_spin_splitting_meV": 0, "conduction_spin_splitting_coefficient_α_eV_Å": "under 0.05"}, "structure": {"cell": {"a": 10.275, "b": 4.696, "c": 11.491, "beta": 90.78}, "sites": [["C", "4c", 0.0256, 0, 0.6626], ["C", "4c", 0.0328, 0.1444, 0.7804], ["C", "4c", 0.0995, 0.06, 0.1718], ["C", "4c", 0.1492, 0.8945, 0.6082], ["H", "4c", 0.0264, 0.1487, 0.3957], ["H", "4c", 0.0419, 0.3747, 0.7733], ["H", "4c", 0.0617, 0.4945, 0.0385], ["H", "4c", 0.1318, 0.105, 0.9433], ["H", "4c", 0.1267, 0.7897, 0.5256], ["H", "4c", 0.1447, 0.8231, 0.8622], ["H", "4c", 0.2, 0.7416, 0.6644], ["H", "4c", 0.2148, 0.0725, 0.5919], ["H", "4c", 0.2286, 0.1216, 0.8254], ["O", "2a", 0, 0.6238, 0], ["O", "4c", 0.0597, 0.7597, 0.3177], ["O", "4c", 0.1534, 0.1855, 0.0872], ["N", "4c", 0.1401, 0.04, 0.8567], ["N", "4c", 0.1498, 0.8463, 0.23]], "relaxed_in": "r²SCAN+rVV10", "starting_structure": "a measured one from the Crystallography Open Database"}, "ground_state": {"method": "r²SCAN+rVV10", "program": "dft", "energy_above_hull_meV_per_atom": 245, "magnetic_order": "none"}, "notes_on_the_results": {"notes": ["Without the coupling, neither edge is a threefold level that lies clear of the other bands, so no split-off energy is given.", "Spins at the valence edge: the band's two branches lie within 1 meV of each other. Near the zone-boundary point k = (0.5, 0.5, −0.5) they have no splitting that is linear in k, or one with a coefficient under 0.05 eV Å.", "Spins at the conduction edge: the band's two branches lie within 1 meV of each other. Near the zone-boundary point k = (0, 0, 0.5) they have no splitting that is linear in k, or one with a coefficient under 0.05 eV Å."]}, "run_times": {"this_property": ["r²SCAN single point (35 atoms, 30 k-points): 14 s on 4 vCPUs (AMD EPYC).", "r²SCAN single point (35 atoms, 160 k-points): 11 s on 16 vCPUs (AMD EPYC).", "r²SCAN single point with band energies, 2 runs (35 atoms, 30 k-points): 7 s (bands at 12 k-points) and 11 s (bands at 61 k-points) on 16 vCPUs (AMD EPYC).", "r²SCAN+SOC single point with band energies (35 atoms, 30 k-points, with a search for the band edges over many further k-points): 48 s on 16 vCPUs (AMD EPYC).", "Together these used 21 vCPU-minutes."]}}